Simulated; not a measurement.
{"property": "core-level binding energies and their shifts (XPS)", "surface": "bare C54-TiSi₂(001)", "species": "MgCp2 (bis(cyclopentadienyl)magnesium), adsorbed whole. 2 of its C are each bonded to 1 Ti of the surface; its Mg is bonded to 2 Si and 1 Ti of the surface; 1 of its H is bonded to 1 Ti of the surface. Within the adsorbate 3 Mg–C bonds opened.", "structure_from": "r²SCAN+rVV10 in our DFT code relaxed it, after a search with a learned potential. It's the lowest structure found in which the adsorbate stays whole, and its reactions, which may lead lower, weren't searched for. In that functional it lies at -1.47 eV from the clean slab and the free adsorbate.", "series": ["Core levels after adsorption of the compounds MCp2 on bare C54-TiSi₂(001), changing the central atom M", "Core levels after adsorption of MgCp2 on bare silicides and aluminides, changing the compound"], "slab": "The slab was cut from the bulk crystal, with 4 atomic layers. The lowest 2 are held at the bulk's places. Here its cell has 32 Ti, 64 Si, Mg, 10 C and 10 H in all, on 1.57 nm², which makes 0.64 of the added species per nm². This four-layer slab takes a slight (2×1) distortion, which is calculated and not a measured one. The clean face is metastable, as a rearranged form of a slab of 96 atoms lies about 1.1 eV lower in r²SCAN+rVV10.", "definition": "A binding energy is the energy that takes one electron out of that atom's core shell, with the other electrons relaxed and the nuclei held, as in the main line of an X-ray photoelectron spectrum (XPS). It counts from the Fermi level. For a shift from a gas, the clean face's work function is added. A shift is this line less the other, so that a positive one is a higher binding energy. Its initial-state part is the change in the depth of the shell's Kohn–Sham level without a hole, and its final-state part is the rest, which is negative where the hole is better screened. Satellites, multiplets and vibrations are left out.", "method": "Plane-wave PAW DFT in VASP 6.6.1, in r²SCAN, RPBE and PBEsol, all on that one structure, with a cutoff of 450 eV, real-space projectors, Gaussian smearing of 0.15 eV, a Γ-centred 3×3 mesh, and the Coulomb kernel cut off across the vacuum. The PAW files are Ti_sv, Si_GW, Mg_GW, C and H. Each energy is the difference of two self-consistent total energies, with and without the hole (ΔSCF). The hole is spherical and has no spin, and the rest of the core is frozen. The runs have no spin. The electron goes to the Fermi level. Our own classical correction, for a charge and its mirror image with the calculated dipole, takes out the repulsion of the hole's periodic images. Charges are Bader's, from critic2, and count the hole's own. They're only a rough guide to a shift, since a hole makes its atom's basin swell, and the border between two atoms of one element moves easily. So a species' gain of Bader electrons overstates what the hole draws from the slab, most of all where its atom is bonded to the surface. A bond here is a distance within about 0.4 Å of the sum of two covalent radii.", "scale": "The calculation gives only differences, so each functional is made to match one measured line of each element, which no shift depends on: Mg 2p3/2 at 49.5 eV from the Fermi level in magnesium (as given by the X-Ray Data Booklet); C 1s at 290.84 eV in CH4 gas (as given by Wang and Chong, 2025); Ti 2p3/2 at 453.8 eV from the Fermi level in titanium (as given by the X-Ray Data Booklet); Si 2p3/2 at 107.1 eV in SiH4 gas (our estimate from the 107.3 eV that Ozaki et al., 2016 give for Si 2p, which we take for the doublet's centre).", "known_errors": "Our lab check was on faces of metals, clean and with atoms or small molecules. r²SCAN missed 19 measured shifts of the substrate's own top atoms by 0.07 eV on average, or 20% of their mean size (RPBE by 0.06 eV and PBEsol by 0.06 eV), and by 0.1 at most, and had the right sign in 15 of the 15 of 0.2 eV or more. It missed 34 binding energies by 0.20 eV on average, or 0.05% (RPBE by 0.26 eV and PBEsol by 0.27 eV), and by 0.7 at most. In a change of those from one species or surface to another it missed by 0.29 eV, or 23% of the changes' mean size. That met our own marks. It had no case like this one, with such a species on this sort of substrate, so these values' errors may be larger. The scale of Mg and Ti is set in a metallic crystal, and carries over to other materials less well. On such scales r²SCAN's binding energies of gases were off from measurements by -0.1 to +0.1 eV for Sn, -1.2 to -0.3 eV for Ti, -1.1 to -0.3 eV for Cr, +0.3 to +0.4 eV for Fe and +0.2 to +0.9 eV for Co (at most 0.3%), and no other element was tested. A distance between such a line and another element's has that error too, and shifts between like compounds should be surer. On the molecules by which we chose the PAW files, r²SCAN's shifts differed on average from those of all-electron PySCF, whose whole core relaxes, by 0.29 eV for Mg (12%; 4 molecules; 0.07 eV in the final-state part alone), 0.05 eV for C (1%; 10 molecules; 0.03 eV in the final-state part alone), 0.09 eV for Ti (3%; 3 molecules; 0.10 eV in the final-state part alone) and 0.18 eV for Si (7%; 6 molecules; 0.11 eV in the final-state part alone). In tests on Al, Cu or Ru, a line moved by 0.02 eV on average and 0.07 at most with the holes twice as far apart, at the same coverage (6 holes, in PBEsol); by 0.01 eV on average and 0.02 at most with a finer k-mesh (6 holes, in PBEsol); by 0.04 eV on average and 0.14 at most with a cutoff of 600 eV and exact projectors (6 holes, in r²SCAN). At the top of a tall species the holes' distance moved one by 0.11 eV. No thicker slab of a metal was tested. No shift of a surface species from a free molecule was checked against measurements, and such a one also has the error of the face's vacuum level. The lines are for this coverage, and include the field of the species in the other cells. In three PBEsol tests outside metals, a quarter of the coverage moved a line by 0.14 to 0.37 eV, or 14 to 27% of the species' change to the vacuum level. A line also depends on its structure: bonds 0.02 Å shorter moved one molecule's Hf 4f by 0.22 eV.", "doubts_on_the_structure": ["It counts as whole, but has 3 Mg–C bonds stretched by over 18%, and so has gone part of the way to a reaction."], "substrate": {"about": "Its own lines are of a hole in a supercell of 108 atoms of the bulk crystal, at the slab's calculated lattice. The scales' crystals have lattices of their own, so even a pure metal's line can differ a little from the one that sets its scale.", "binding_energy_eV": {"Ti 2p3/2": {"r²SCAN": 453.35, "RPBE": 453.39, "PBEsol": 453.36}, "Si 2p3/2": {"r²SCAN": 98.97, "RPBE": 99.08, "PBEsol": 99.16}}, "clean_face's_work_function_eV": {"r²SCAN": 3.76, "RPBE": 3.66, "PBEsol": 3.84}, "work_function_with_the_species_in_r²SCAN_eV": 3.65}, "lines": [{"line": "Mg 2p3/2", "atom": "Mg1", "which_is": "Mg in MgCp2, bonded to 7 C, and to 2 Si and Ti of the surface", "atoms_like_it_with_itself": 1, "bond_lengths_ang": {"C": "2.37 to 2.54", "surface Si": [2.87, 2.9], "surface Ti": [3.24]}, "height_over_the_clean_face's_outermost_heavy_atom_ang": 2.6, "binding_energy_eV": {"r²SCAN": 50.87, "RPBE": 50.75, "PBEsol": 50.64}, "shifts": [{"from": "free MgCp2's Mg bonded to 10 C", "eV": {"r²SCAN": -2.03, "RPBE": -2.11, "PBEsol": -2.02}, "initial-state_part_in_r²SCAN_eV": 0.58, "final-state_part_in_r²SCAN_eV": -2.61}], "in_r²SCAN": {"bader_charge_without_and_with_the_hole_e": [1.6, 1.38], "species'_gain_of_bader_electrons_with_the_hole": 1.07, "correction_for_the_hole's_images_already_included_eV": -0.01}}, {"line": "C 1s", "atom": "C2", "which_is": "C in MgCp2, bonded to H and 2 C, and to Ti of the surface", "atoms_like_it_with_itself": 1, "bond_lengths_ang": {"H": [1.09], "C": [1.42, 1.42], "surface Ti": [2.4]}, "height_over_the_clean_face's_outermost_heavy_atom_ang": 2.5, "binding_energy_eV": {"r²SCAN": 284.13, "RPBE": 284.09, "PBEsol": 284.18}, "shifts": [{"from": "free MgCp2's C bonded to H, 2 C and Mg", "eV": {"r²SCAN": -2.08, "RPBE": -2.15, "PBEsol": -2.06}, "initial-state_part_in_r²SCAN_eV": 0.08, "final-state_part_in_r²SCAN_eV": -2.16}], "in_r²SCAN": {"bader_charge_without_and_with_the_hole_e": [-0.26, -1.33], "species'_gain_of_bader_electrons_with_the_hole": 0.42, "correction_for_the_hole's_images_already_included_eV": -0.03}}, {"line": "C 1s", "atom": "C3", "which_is": "C in MgCp2, bonded to H, 2 C and Mg, and to Ti of the surface", "atoms_like_it_with_itself": 1, "bond_lengths_ang": {"H": [1.1], "C": [1.43, 1.43], "Mg": [2.52], "surface Ti": [2.49]}, "height_over_the_clean_face's_outermost_heavy_atom_ang": 2.5, "binding_energy_eV": {"r²SCAN": 284.46, "RPBE": 284.41, "PBEsol": 284.51}, "shifts": [{"from": "free MgCp2's C bonded to H, 2 C and Mg", "eV": {"r²SCAN": -1.75, "RPBE": -1.82, "PBEsol": -1.73}, "initial-state_part_in_r²SCAN_eV": 0.48, "final-state_part_in_r²SCAN_eV": -2.23}], "in_r²SCAN": {"bader_charge_without_and_with_the_hole_e": [-0.34, -1.35], "species'_gain_of_bader_electrons_with_the_hole": 0.45, "correction_for_the_hole's_images_already_included_eV": -0.03}}, {"line": "C 1s", "atom": "C4", "which_is": "C in MgCp2, bonded to H, 2 C and Mg", "atoms_like_it_with_itself": 6, "bond_lengths_ang": {"H": [1.08], "C": [1.4, 1.43], "Mg": [2.47]}, "height_over_the_clean_face's_outermost_heavy_atom_ang": 4.4, "doubt": "The hole draws much of an electron from the slab, although it lies over 4 Å above the surface. That state may be weak in a spectrum, whose main line would then lie higher.", "binding_energy_eV": {"r²SCAN": 284.75, "RPBE": 284.67, "PBEsol": 284.75}, "shifts": [{"from": "free MgCp2's C bonded to H, 2 C and Mg", "eV": {"r²SCAN": -1.46, "RPBE": -1.56, "PBEsol": -1.49}, "initial-state_part_in_r²SCAN_eV": 0.38, "final-state_part_in_r²SCAN_eV": -1.84}], "in_r²SCAN": {"bader_charge_without_and_with_the_hole_e": [-0.17, -1.28], "species'_gain_of_bader_electrons_with_the_hole": 0.48, "range_of_the_like_atoms'_initial-state_shifts_from_this_one_eV": [-0.25, 0.09], "correction_for_the_hole's_images_already_included_eV": -0.07}}, {"line": "C 1s", "atom": "C5", "which_is": "C in MgCp2, bonded to H and 2 C", "atoms_like_it_with_itself": 2, "bond_lengths_ang": {"H": [1.08], "C": [1.39, 1.42]}, "height_over_the_clean_face's_outermost_heavy_atom_ang": 3.0, "binding_energy_eV": {"r²SCAN": 284.3, "RPBE": 284.23, "PBEsol": 284.31}, "shifts": [{"from": "free MgCp2's C bonded to H, 2 C and Mg", "eV": {"r²SCAN": -1.91, "RPBE": -2.0, "PBEsol": -1.92}, "initial-state_part_in_r²SCAN_eV": 0.23, "final-state_part_in_r²SCAN_eV": -2.14}], "in_r²SCAN": {"bader_charge_without_and_with_the_hole_e": [-0.16, -1.24], "species'_gain_of_bader_electrons_with_the_hole": 0.46, "correction_for_the_hole's_images_already_included_eV": -0.03}}, {"line": "Ti 2p3/2", "atom": "Ti6", "which_is": "surface Ti bonded to H and 8 Si, and to C and Mg of the species", "atoms_like_it_with_itself": 1, "bond_lengths_ang": {"H": [2.2], "Si": "2.58 to 2.95", "species C": [2.49], "species Mg": [3.24]}, "height_over_the_clean_face's_outermost_heavy_atom_ang": 0.0, "binding_energy_eV": {"r²SCAN": 453.97, "RPBE": 453.96, "PBEsol": 453.93}, "shifts": [{"from": "the substrate's own line", "eV": {"r²SCAN": 0.62, "RPBE": 0.57, "PBEsol": 0.57}, "initial-state_part_in_r²SCAN_eV": 0.99, "final-state_part_in_r²SCAN_eV": -0.37}], "in_r²SCAN": {"bader_charge_without_and_with_the_hole_e": [1.29, 0.88], "correction_for_the_hole's_images_already_included_eV": 0.0}}, {"line": "Si 2p3/2", "atom": "Si7", "which_is": "surface Si bonded to 4 Ti and 2 Si, and to Mg of the species", "atoms_like_it_with_itself": 2, "bond_lengths_ang": {"Ti": [2.55, 2.71, 2.78, 2.78], "Si": [2.58, 2.6], "species Mg": [2.87]}, "height_over_the_clean_face's_outermost_heavy_atom_ang": 0.0, "binding_energy_eV": {"r²SCAN": 99.08, "RPBE": 99.18, "PBEsol": 99.3}, "shifts": [{"from": "the substrate's own line", "eV": {"r²SCAN": 0.1, "RPBE": 0.1, "PBEsol": 0.15}, "initial-state_part_in_r²SCAN_eV": 0.32, "final-state_part_in_r²SCAN_eV": -0.22}], "in_r²SCAN": {"bader_charge_without_and_with_the_hole_e": [-0.78, -1.18], "correction_for_the_hole's_images_already_included_eV": 0.0}}, {"line": "Ti 2p3/2", "atom": "Ti8", "which_is": "surface Ti bonded to 8 Si, and to C of the species", "atoms_like_it_with_itself": 1, "bond_lengths_ang": {"Si": "2.62 to 2.92", "species C": [2.4]}, "height_over_the_clean_face's_outermost_heavy_atom_ang": 0.1, "binding_energy_eV": {"r²SCAN": 454.08, "RPBE": 454.05, "PBEsol": 454.03}, "shifts": [{"from": "the substrate's own line", "eV": {"r²SCAN": 0.73, "RPBE": 0.66, "PBEsol": 0.67}, "initial-state_part_in_r²SCAN_eV": 1.07, "final-state_part_in_r²SCAN_eV": -0.34}], "in_r²SCAN": {"bader_charge_without_and_with_the_hole_e": [1.32, 0.92], "correction_for_the_hole's_images_already_included_eV": 0.0}}], "agreement_of_the_functionals": {"shifts_whose_sign_they_agree_on": 7, "shifts_whose_sign_they_disagree_on": 0, "other_shifts_within_0.1_eV_of_zero_in_one_or_more": 1, "their_mean_span": "0.08 eV, or 6% of the shifts' mean size"}, "clean_face's_top_atoms'_binding_energies_in_r²SCAN_eV": ["Si bonded to 2 Si and 4 Ti, 0.1 Å deep: 99.04", "Ti bonded to 8 Si, 0.1 Å deep: 453.74", "Ti bonded to 10 Si, 2.2 Å deep: 453.35", "Ti bonded to 10 Si, 2.1 Å deep: 453.68", "Si bonded to 2 Si and 5 Ti, 2.2 Å deep: 99.11"], "structure": {"about": "In Å, with z along the outward normal. The atoms with lines are numbered, and the rest of the species and the slab's nearest atoms follow.", "cell_ang": [[12.547, 0.0, 0.0], [-1.763, 12.492, 0.0], [0.0, 0.0, 22.0]], "atoms": ["Mg1 0.00 0.00 0.00", "C2 3.13 1.02 -0.12", "C3 -2.38 -0.82 -0.09", "C4 -1.67 0.25 1.80", "C5 2.98 -0.26 0.47", "Ti6 -1.92 -0.65 -2.52", "Si7 -0.06 1.31 -2.56", "Ti8 2.69 0.85 -2.48", "C -1.18 -1.09 1.84", "C -1.63 -1.75 0.70", "C -2.42 0.41 0.64", "H -1.51 1.00 2.56", "H -0.59 -1.52 2.63", "H -1.46 -2.79 0.44", "H -3.17 -1.14 -0.77", "H -2.95 1.30 0.33", "C 2.21 1.91 0.50", "C 1.47 1.18 1.44", "C 1.95 -0.18 1.42", "H 3.56 -1.14 0.25", "H 4.04 1.35 -0.63", "H 2.12 2.97 0.30", "H 0.76 1.59 2.13", "H 1.65 -0.97 2.08", "Ti 0.36 0.10 -4.76", "Si -2.35 0.66 -4.71", "Si 0.82 -1.11 -2.55", "Si -0.47 2.65 -4.75", "Si 3.09 -0.45 -4.70", "Si 1.81 3.32 -2.67", "Si -1.08 -3.13 -2.66", "Si -1.42 -1.95 -4.75", "Si 2.16 2.13 -4.75", "Si -4.63 0.08 -2.69", "Si -3.63 -3.04 -2.69", "Si 5.40 0.12 -2.69", "Ti -0.89 3.96 -2.65", "Si 4.37 3.24 -2.69", "Si 3.51 -1.85 -2.59", "Si -2.80 2.07 -2.57", "Ti -4.12 -1.47 -4.69", "Ti 4.86 1.66 -4.69"]}, "run_times": ["the ground state of a slab in VASP, in PBEsol and then RPBE and then r²SCAN (117 atoms): 2,122 s on 16 vCPUs (Intel Xeon).", "a core hole of a slab in VASP, in PBEsol and then RPBE and then r²SCAN, 8 runs (117 atoms): 2,280 to 8,204 s each on 16 vCPUs (AMD EPYC, Intel Xeon)."]}